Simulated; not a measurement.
{"formula": "Ba2Ac2Te5", "space_group": "Cmce", "property": "electric field gradients and quadrupole couplings", "method": {"name": "r²SCAN+rVV10", "program": "dft", "known_error": "In our tests on 74 crystals, 83 quadrupole couplings of various elements lay typically 10% from the measured ones, and within 25% four times in five, though small ones can be far off."}, "notes": ["The gradients are for atoms at rest. Vzz is the tensor's principal value of largest size. A coupling is the size of eQVzz/h, for the isotope's tabulated quadrupole moment Q (Stone, IAEA, INDC(NDS)-0833, 2021). A site's number counts its element's sites in the structure's order.", "Spin–orbit coupling is left out, which can move the gradients at and beside Te. In our tests it moved some heavy elements' by next to nothing, and Bi's in Bi₂Se₃ by over half.", "We haven't compared a gradient at Ac with measurement, so the known error doesn't cover it.", "The remaining notes are on the crystal's structure and ground state.", "The gap in r²SCAN+rVV10 is typically 20 to 30% too narrow, by our tests.", "With spin–orbit coupling a gap in r²SCAN+rVV10 is usually too narrow, so it needn't be nearer the real one than the gap without."], "caution": "Some of these results are doubtful; see the notes after them.", "structure": {"cell": {"a": 16.943, "b": 9.017, "c": 9.043}, "sites": [["Ba", "8d", 0.199, 0, 0], ["Ac", "8f", 0, 0.156, 0.3433], ["Te", "4a", 0, 0, 0], ["Te", "16g", 0.1311, 0.1532, 0.6514]], "relaxed_in": "r²SCAN+rVV10", "starting_structure": "a calculated one from the Alexandria database"}, "values": {"sites": {"Ba": {"Vzz_1e21_V_per_m2": -7.05, "asymmetry": 1.0, "isotope": "137Ba", "quadrupole_coupling_size_MHz": 40.2, "highest_NQR_line_MHz": 23.2}, "Ac": {"Vzz_1e21_V_per_m2": 5.1, "asymmetry": 0.24}, "Te1": {"Vzz_1e21_V_per_m2": -10.3, "asymmetry": 0.06}, "Te2": {"Vzz_1e21_V_per_m2": 7.55, "asymmetry": 0.9}}}, "ground_state": {"method": "r²SCAN+rVV10", "program": "dft", "energy_above_hull_meV_per_atom": 0, "magnetic_order": "none"}, "notes_on_the_results": {"notes": ["Where the asymmetry is near 1, Vzz's sign and axis say little.", "The remaining notes are on the crystal's structure and ground state.", "The ground state's band edges weren't searched for again with spin–orbit coupling, so its gap with that may be too wide."]}, "run_times": {"this_property": ["r²SCAN+rVV10 single point with electric field gradients (18 atoms, 72 k-points): 25 s on 16 vCPUs (Intel Xeon)."]}}